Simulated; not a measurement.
{"formula": "Ba2InAlO5", "space_group": "Imma", "property": "electric field gradients and quadrupole couplings", "method": {"name": "r²SCAN", "program": "dft", "known_error": "In our tests on 74 crystals, 83 quadrupole couplings of various elements lay typically 10% from the measured ones, and within 25% four times in five, though small ones can be far off."}, "notes": ["The gradients are for atoms at rest. Vzz is the tensor's principal value of largest size. A coupling is the size of eQVzz/h, for the isotope's tabulated quadrupole moment Q (Stone, IAEA, INDC(NDS)-0833, 2021). A site's number counts its element's sites in the structure's order.", "Spin–orbit coupling is left out, which can move the gradients at and beside In. In our tests it moved some heavy elements' by next to nothing, and Bi's in Bi₂Se₃ by over half.", "The remaining notes are on the crystal's structure and ground state.", "The gap of an oxide of Zn, Cd, In or tetravalent Sn in r²SCAN is often half the real one."], "caution": "Some of these results are doubtful; see the notes after them.", "structure": {"cell": {"a": 5.86, "b": 15.33, "c": 6.135}, "sites": [["Ba", "8h", 0, 0.1199, 0.5138], ["In", "4a", 0, 0, 0], ["Al", "4e", 0, 0.25, 0.0803], ["O", "4c", 0.25, 0.25, 0.25], ["O", "8g", 0.25, 0.0098, 0.25], ["O", "8h", 0, 0.1504, 0.9407]], "relaxed_in": "r²SCAN", "starting_structure": "a guess, made by putting other elements into another crystal's structure, and relaxing or resizing it with learned potentials"}, "values": {"sites": {"Ba": {"Vzz_1e21_V_per_m2": 10.7, "asymmetry": 0.43, "isotope": "137Ba", "quadrupole_coupling_size_MHz": 61.3, "highest_NQR_line_MHz": 31.6}, "In": {"Vzz_1e21_V_per_m2": 13.8, "asymmetry": 0.23, "isotope": "115In", "quadrupole_coupling_size_MHz": 258, "highest_NQR_line_MHz": 42.8}, "Al": {"Vzz_1e21_V_per_m2": -2.7, "asymmetry": 0.06, "Vzz_axis": "along b", "isotope": "27Al", "quadrupole_coupling_size_MHz": 9.57, "highest_NQR_line_MHz": 2.87}, "O1": {"Vzz_1e21_V_per_m2": 3.84, "asymmetry": 0.82, "isotope": "17O", "quadrupole_coupling_size_MHz": 2.38, "highest_NQR_line_MHz": 0.648}, "O2": {"Vzz_1e21_V_per_m2": 7.96, "asymmetry": 0.01, "isotope": "17O", "quadrupole_coupling_size_MHz": 4.92, "highest_NQR_line_MHz": 1.48}, "O3": {"Vzz_1e21_V_per_m2": 4.48, "asymmetry": 0.12, "isotope": "17O", "quadrupole_coupling_size_MHz": 2.77, "highest_NQR_line_MHz": 0.829}}}, "ground_state": {"method": "r²SCAN", "program": "dft", "energy_above_hull_meV_per_atom": 0, "magnetic_order": "none"}, "notes_on_the_results": {"notes": ["By Löwdin's projections, Al's p orbital along the axis of Vzz holds 0.45 electrons, and the two across it 0.43 each on average. These counts move charge from anions to cations, so they compare only between sites with like neighbours, and to about 0.03 electron. In our tests an imbalance of under 0.2 electron followed the gradient poorly.", "Where the asymmetry is near 1, Vzz's sign and axis say little.", "The remaining notes are on the crystal's structure and ground state.", "Learned potentials relaxed some other structures of this formula and put them higher, and DFT didn't calculate them, so one may still be lower."]}, "run_times": {"this_property": ["r²SCAN single point with electric field gradients (18 atoms, 147 k-points): 17 s on 4 vCPUs (AMD EPYC).", "r²SCAN single point (18 atoms, 147 k-points): 29 s on 4 vCPUs (AMD EPYC).", "Together these used 3.1 vCPU-minutes."]}}